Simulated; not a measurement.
{"formula": "YOF", "space_group": "F-43m", "property": "Pockels effect", "method": {"name": "r²SCAN perturbation theory for χ⁽²⁾, the Raman tensors, the Born charges and the vibrations at Γ, in a clamped cell at 0 K and at low optical frequency", "program": "The DFT code, with our own scripts for combining those by Veithen, Gonze and Ghosez's formula", "known_error": "In our tests on ten bulk crystals with gaps over 1.5 eV in r²SCAN, a main entry was typically 16% from the measured one and 0.6 to 1.3 times it, but three or four times off against films of AlN and GaN, and other entries were rougher."}, "notes": ["r is in Voigt's notation, with x, y and z along a, b and c. Symmetry gives the entries that aren't listed, and all change sign in the inverted crystal.", "Each largest value is over all polarisations of the light and directions of the field. The field's sense, which isn't given, is the one that makes r positive, and its parts' signs follow that.", "A field E changes the refractive index n by −n³rE/2.", "A direction in square brackets is a lattice vector's.", "The remaining notes are on the crystal's structure and ground state.", "The gap in r²SCAN is typically 20 to 30% too narrow, by our tests."], "structure": {"cell": {"a": 5.382}, "sites": [["Y", "4a", 0, 0, 0], ["O", "4c", 0.25, 0.25, 0.25], ["F", "4d", 0.75, 0.75, 0.75]], "relaxed_in": "r²SCAN", "starting_structure": "a calculated one from the Materials Project"}, "values": {"largest_r_pm_per_V": 7.74, "largest_n3r_pm_per_V": 47.1, "largest_n3r_over_the_permittivity_along_the_field_pm_per_V": 3.52, "of_the_largest_r": {"light_polarised": "along [111]", "field": "along [111]", "electrons_part_pm_per_V": 2.41, "ions_part_pm_per_V": 5.33, "clamped_permittivity_along_the_field": 13.4, "vibrations_that_give_most": [{"frequency_cm-1": 268, "part_pm_per_V": 4.76, "kinetic_energy": "43% on F, 29% on O and 28% on Y"}, {"frequency_cm-1": 434, "part_pm_per_V": 0.57, "kinetic_energy": "58% on O and 41% on F"}]}, "r_pm_per_V": {"r41": -6.7}, "electrons_parts_pm_per_V": {"r41": -2.08}, "ions_parts_pm_per_V": {"r41": -4.62}, "refractive_index": 1.826}, "measured": ["Measured on YOF (orthorhombic): refractive index 1.76 (at 589 nm)."], "ground_state": {"method": "r²SCAN", "program": "dft", "energy_above_hull_meV_per_atom": 47, "magnetic_order": "none"}, "notes_on_the_results": {"notes": ["The electrons' response keeps r²SCAN's own gap, which is about 6.3 eV on its k-mesh, though a mesh can miss the band edges. The cell is clamped, as above its acoustic resonances, so the part that a piezoelectric strain adds is left out.", "The product n³r is largest for about the same light and field as r.", "The ratio of n³r to the clamped permittivity along the field is largest for about the same light and field as r.", "The remaining notes are on the crystal's structure and ground state.", "The crystal lies 47 meV per atom above another structure of this formula, a measured one (COD 2106385) in space group R-3m."]}, "run_times": {"this_property": ["r²SCAN DFPT Raman tensors and χ⁽²⁾ with their ground state (3 atoms, 4×4×4 k-mesh, 5×5×5 k-mesh for the density and further k-points of its own for the field's response): 9 s on 16 vCPUs (AMD EPYC).", "r²SCAN DFPT Γ-point phonons, permittivity and Born charges with their ground state (3 atoms, 6×6×6 k-mesh, further k-points of its own for the field's response): 9 s on 4 vCPUs (AMD EPYC).", "Together these used 3.0 vCPU-minutes."]}}